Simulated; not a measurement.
{"formula": "ZnSc6Se3S2", "space_group": "C2/m", "property": "plasma frequency and Fermi velocity", "method": {"name": "r²SCAN", "program": "The DFT code and BoltzTraP2 26.3.1", "known_error": "In our tests on 28 metals, its plasma frequencies missed the measured ones by 13% in the median and were mostly too high, most of all in the magnets Fe and FeSn, at 1.7 and 2.6 times the measured."}, "notes": ["BoltzTraP2 interpolated the bands from 256 irreducible k-points. The sums over the Fermi surface are at 300 K, without spin–orbit coupling. The plasma frequency is Drude's, unscreened. All electrons are taken to have one mean free path λ, which isn't calculated. Correlations that make electrons heavier are left out."], "structure": {"cell": {"a": 6.571, "b": 11.369, "c": 6.63, "beta": 109.25}, "sites": [["Zn", "2a", 0, 0, 0], ["Sc", "4i", 0.2546, 0, 0.7681], ["Sc", "8j", 0.2435, 0.166, 0.2333], ["Se", "2d", 0, 0.5, 0.5], ["Se", "4h", 0, 0.1677, 0.5], ["S", "4g", 0, 0.3338, 0]], "relaxed_in": "r²SCAN", "starting_structure": "a calculated one from the Alexandria database"}, "values": {"plasma_frequency_eV": 3.22, "rms_fermi_velocity_1e5_m_per_s": 4.59, "resistivity_times_mean_free_path_1e-16_ohm_m2": 22.4, "lowest_plasma_frequency_eV": 2.73, "highest_plasma_frequency_eV": 3.45, "resistivity_times_mean_free_path_along_best_axis_1e-16_ohm_m2": 19.6, "resistivity_times_mean_free_path_along_worst_axis_1e-16_ohm_m2": 30.4}, "ground_state": {"method": "r²SCAN", "program": "dft", "energy_above_hull_meV_per_atom": 45, "magnetic_order": "none"}, "notes_on_the_results": {"notes": ["The plasma frequency is 3.45 eV at 18° from a, 3.44 along b and 2.73 at 18° from the normal to the ab plane, with a root mean square of 3.22. On their own k-mesh, these sums have 0.37 states per eV and atom at the Fermi level.", "The resistivity times λ is 19.6 × 10⁻¹⁶ Ω m² along b, 20.1 at 14° from [10−1] and 30.4 at 14° from [101], with a harmonic mean of 22.4."]}, "run_times": {"this_property": ["r²SCAN single point with band energies, 3 runs (12 atoms, 192 k-points): from 14 s (bands at 94 k-points) to 26 s (bands at 256 k-points) on 16 vCPUs (AMD EPYC), summing to 57 s.", "BoltzTraP2, band interpolation and Boltzmann transport, 2 runs (12 atoms, 7 bands): 3 s (256 irreducible k-points) and 4 s (94 irreducible k-points) on 4 vCPUs (AMD EPYC).", "Together these used 16 vCPU-minutes."]}}